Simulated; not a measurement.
{"formula": "Ti2AuGa", "space_group": "P4/mmm", "property": "a calculation that gave no result", "of": {"calculation": "magnetocrystalline anisotropy", "settings": {"functional": "r2SCAN", "self-consistent": false}}, "method": {"name": "magnetocrystalline anisotropy, for the crystal as relaxed in r²SCAN", "program": "dft"}, "notes": ["The remaining notes are on the crystal's structure and ground state.", "r²SCAN can give a metal moments that are too large, or that the real one lacks, and can choose the wrong order."], "caution": "The crystal's structure or ground state is in some doubt; see the notes after the results.", "structure": {"cell": {"a": 2.887, "c": 7.811}, "sites": [["Ti", "2g", 0, 0, 0.2566], ["Au", "1c", 0.5, 0.5, 0], ["Ga", "1d", 0.5, 0.5, 0.5]], "relaxed_in": "r²SCAN", "starting_structure": "a calculated one from the Alexandria database"}, "ground_state": {"method": "r²SCAN", "program": "dft", "energy_above_hull_meV_per_atom": 20, "magnetic_order": "antiferromagnetic", "kind_of_order_is_decided_in_this_method": false}, "notes_on_the_results": {"notes": ["The anisotropy is not settled, since the spins' response to spin–orbit coupling could not be solved.", "The remaining notes are on the crystal's structure and ground state.", "The magnetic order is undecided, since the lowest states are too close to rank with confidence."]}, "run_times": {"this_calculation": ["r²SCAN single point with force-theorem magnetic anisotropy, stopped by an error (8 atoms, 507 k-points, spin-polarised): 34 s on 16 vCPUs (AMD EPYC)."]}}